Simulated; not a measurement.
{"subject": "A step of wet etching: the Si–N bond of SiF₃–NHSiH₃, attacked in water by F⁻ with NH₄⁺, with 3 further water molecules", "context": "The cluster is a free molecule that stands for one site of silicon nitride, with no lattice to hold it. The etchant is met in ammonium fluoride. Clusters and etchants are crossed systematically, so this needn't be a workable etch, and one step's rate isn't a film's etch rate.", "cluster_smiles": "F[Si:1](F)(F)[NH:2][SiH3]", "etchant_smiles": "[F-:3].[NH4+]", "numbered_atoms": "1 is the centre, 2 leaves it, and 3 or an atom like it attacks. Protons on N, O, S and halogens are free to move, so the names are of the starting forms.", "total_charge": 0, "method": {"search": "A learned potential (OrbMol-v2), with a correction for the solvent that we fitted to DFT, searched at random for the complexes, intermediates and saddles, with protons passing directly or by way of the other molecules. It kept only paths on which the named etchant breaks the named bond, though a water may bind the centre too, and which leave the cluster's other bonds whole. So an attack by another of the molecules, on another bond or on a capping group may be faster. Most of that search ran on a quicker network that we taught to copy the potential, which then refined the lowest. All structures are closed shells, so no path by way of radicals, or of the solid's own electrons and holes, was searched.", "structures_and_vibrations": "B3LYP-D4 in PySCF, in a C-PCM continuum of water with SMD's radii (but at least 2 Å for metals), then converged the lowest candidates, followed each saddle downhill to both its ends by relaxations in short steps, and gave the vibrations, by differences of its forces. Its basis is def2-SVP on H to F, and def2-TZVP on heavier atoms without the main groups' f functions, with diffuse functions on N, chalcogens and halogens. Every structure, vibration and energy here is from DFT or beyond. ", "energies": "Final energies are single points by PySCF, in the def2-TZVPD basis with density fitting, in SMD's continuum of water at 25 °C, with SMD18's radii for Br and I and at least 2 Å for each metal. Elements past Kr have def2's scalar-relativistic core potentials, and there is no other relativity, no spin–orbit coupling and no counterpoise correction. The second continuum is C-PCM, with 1.2 times the van der Waals radii (1.32 Å for H, and at least 2.4 Å for metals) and no surface tensions. The values in a vacuum are on the same structures. There most ions with two or more negative charges don't bind their last electrons, which only the basis holds in. CCSD(T) is a composite estimate of its basis limit in a vacuum, with ωB97M-V's solvation energy added: Hartree–Fock in quadruple zeta, MP2's correlation extrapolated from triple and quadruple zeta (both by PySCF), and Psi4's DLPNO-CCSD(T) less its local MP2 in triple zeta, with its normal cut-offs, but for a tight one on pairs and looser ones on triples. The bases are jun-cc-pV(n+d)Z for H, B to F and Al to Cl, cc-pwCVnZ for the d block, and aug-cc-pwCVnZ less its highest diffuse shell for the heavier p block, with core potentials from Cu on. The d block's outer cores and the heavier p block's d shells are correlated, and other cores are frozen. On 14 small reactions of ours, the local approximation was 0.014 eV (0.6% of their mean size) from canonical CCSD(T) on average, and at most 0.04 eV (3%), and bound every complex a little too weakly.", "charges_and_bond_orders": "Charges, Wiberg's bond orders (both in intrinsic atomic orbitals) and frontier levels are ωB97M-V's in SMD. Atoms are numbered by their lines in that point's own structure, and angles are in degrees.", "free_energies": "A free energy adds to each method's energy the zero-point and thermal terms of a rigid rotor and harmonic oscillator, with Grimme's free-rotor entropy for soft modes, at 1 mol/L. Each state is the lowest arrangement that was found for it, with no symmetry number or entropy of conformers, so values are for one bond. Changes of conformer and of hydrogen bonds, the moves of protons away from an intermediate's centre or within the reactants' and products' complexes, and a metal's uptake of water are all taken to be fast.", "barriers_and_rates": "The barrier is the largest rise in free energy along the path, from the separate reactants, their complex, or any intermediate that is reached before that rise's top. B3LYP-D4, with estimated thermal terms, judges which minima off the path are so reached. But where such a minimum seemed deep enough to raise the barrier, and its way in lay within about 30 kJ/mol of that top, ωB97M-V at 25 °C settles it for all methods. Every method's barrier is along the path that is lowest by ωB97M-V, which needn't be its own lowest. Rates are Eyring's, with no tunnelling or recrossing. The continuum is that of pure water at 25 °C at every temperature, which is a rough stand-in for a hot or concentrated bath, and its own entropy is counted in the energy. Bringing molecules together costs a gas's entropy here, so a barrier from the separate reactants probably grows too fast with temperature, by roughly 15 kJ/mol in 100 K, and these rates give no reliable activation energy."}, "known_errors": "These calculations missed their check against measurements, in every method. On 31 measured rates of molecules in water, ωB97M-V's barriers are 13 kJ/mol (17%) off on average, which is over a hundredfold in rate. It orders 49 of 53 clearly different pairs of molecules' rates rightly, but its differences are about as far off as the measured ones are large. Against 19 etch rates of Si, Ge and their compounds, each taken as one site's barrier, it's 27 kJ/mol (30%) off, and orders only 16 of 21 clear pairs rightly, so it doesn't predict selectivities. Its 22 activation energies are 30 kJ/mol (51%) too low on average. No molecule tested an oxidation, fluoride's attack on Si, or any bond of Si or Ge but Si–O, and nothing tested HfO₂, ZrO₂, a low-k film or any III–V compound but AlN. For Si–N bonds, ωB97M-V's barriers are 38 kJ/mol (40%) too low on average against six etch rates of silicon nitride, and they wrongly make it faster than silica in dilute HF. In our own tests, three new searches in place of the one, with an earlier and less thorough way of following them up, moved 102 barriers by 4 kJ/mol (6%) on average, 13 of them by over 10, and by at most 26. Converging and vibrating the structures again in a triple-zeta basis on every atom moved 21 smaller cases' barriers by 1.2 kJ/mol (1.4%) on average, and by at most 4. The forces leave out the grid's response. Adding it, on a finer grid, moved 34 structures' free energies by 0.3 kJ/mol on average (0.4% of a typical barrier), and by at most 3.", "separate_reactants": {"about": "The zero of every level is the cluster alone at 1 mol/L, and the etchant together with its waters at 1 mol/L, each in the continuum. That leaves out the coming together of F⁻ and NH₄⁺ from a dilute bath, whose free energy is −6 kJ/mol by ωB97M-V at 1 mol/L, from three waters round each. The etchant's waters are arranged as in a further search, for forms with fewer hydrogen bonds, whose softer vibrations lower the free energy. ", "cluster": {"centre": "Si2", "centre's_charge": 2.09, "centre's_neighbours": [{"atoms": "Si2–N5", "group": "NH(Si), which leaves", "length_ang": 1.665, "bond_order": 0.86, "charge": -1.22, "hydrogen_bonds_accepted": 0}, {"atoms": "Si2–F1", "group": "F", "length_ang": 1.595, "bond_order": 0.65, "charge": -0.57, "hydrogen_bonds_accepted": 0, "angle_from_the_leaving_atom": 115}, {"atoms": "Si2–F3", "group": "F", "length_ang": 1.59, "bond_order": 0.65, "charge": -0.57, "hydrogen_bonds_accepted": 0, "angle_from_the_leaving_atom": 111}, {"atoms": "Si2–F4", "group": "F", "length_ang": 1.592, "bond_order": 0.65, "charge": -0.57, "hydrogen_bonds_accepted": 0, "angle_from_the_leaving_atom": 113}], "highest_filled_eV": -10.574, "lowest_empty_eV": 0.729, "imaginary_modes_counted_as_real_per_cm": ["52i"]}, "etchant_with_its_waters": {"molecules": "F⁻ + NH₄⁺ + 3 H₂O", "highest_filled_eV": -11.274, "imaginary_modes_counted_as_real_per_cm": ["50i", "33i", "23i", "15i"]}}, "mechanism": "associative: the centre takes a new group, and the bond breaks afterwards", "lowest_path_found": [{"point": "the reactants' complex", "molecules": "Si₂H₄NF₃ + F⁻ + NH₄⁺ + 3 H₂O", "free_energy_at_25_C_kJ_per_mol": {"ωB97M-V": 29.5, "PBE0-D3(BJ)": 25.3, "r²SCAN-D4": 23.9, "LC-ωPBE-D3(BJ)": 31.8, "CCSD(T)": 32.6, "ωB97M-V in C-PCM": 28.1}, "energy_without_thermal_terms_by_ωB97M-V_kJ_per_mol": -37.2, "centre": "Si2", "centre's_charge": 2.07, "centre's_neighbours": [{"atoms": "Si2–N5", "group": "NH(Si), which leaves", "length_ang": 1.658, "bond_order": 0.88, "charge": -1.24, "hydrogen_bonds_accepted": 0}, {"atoms": "Si2–F1", "group": "F", "length_ang": 1.597, "bond_order": 0.64, "charge": -0.57, "hydrogen_bonds_accepted": 0, "angle_from_the_leaving_atom": 116}, {"atoms": "Si2–F3", "group": "F", "length_ang": 1.595, "bond_order": 0.65, "charge": -0.57, "hydrogen_bonds_accepted": 0, "angle_from_the_leaving_atom": 113}, {"atoms": "Si2–F4", "group": "F", "length_ang": 1.594, "bond_order": 0.65, "charge": -0.57, "hydrogen_bonds_accepted": 0, "angle_from_the_leaving_atom": 112}], "imaginary_modes_counted_as_real_per_cm": ["24i", "7i"]}, {"point": "saddle 1", "what": "Between the two ends of its descents, Si2–F7 forms.", "unstable_mode_per_cm": "35i", "that_mode_mostly_changes": ["Si2–F7"], "free_energy_at_25_C_kJ_per_mol": {"ωB97M-V": 30.0, "PBE0-D3(BJ)": 29.8, "r²SCAN-D4": 24.8, "LC-ωPBE-D3(BJ)": 33.9, "CCSD(T)": 34.4, "ωB97M-V in C-PCM": 29.3}, "energy_without_thermal_terms_by_ωB97M-V_kJ_per_mol": -36.9, "centre": "Si2", "centre's_charge": 2.06, "centre's_neighbours": [{"atoms": "Si2–N5", "group": "NH(Si), which leaves", "length_ang": 1.664, "bond_order": 0.86, "charge": -1.22, "hydrogen_bonds_accepted": 0}, {"atoms": "Si2–F1", "group": "F", "length_ang": 1.595, "bond_order": 0.65, "charge": -0.57, "hydrogen_bonds_accepted": 0, "angle_from_the_leaving_atom": 116}, {"atoms": "Si2–F3", "group": "F", "length_ang": 1.596, "bond_order": 0.65, "charge": -0.57, "hydrogen_bonds_accepted": 0, "angle_from_the_leaving_atom": 115}, {"atoms": "Si2–F4", "group": "F", "length_ang": 1.597, "bond_order": 0.64, "charge": -0.57, "hydrogen_bonds_accepted": 0, "angle_from_the_leaving_atom": 110}, {"atoms": "Si2–F7", "group": "F", "length_ang": 2.973, "bond_order": 0.04, "charge": -0.68, "hydrogen_bonds_accepted": 4, "angle_from_the_leaving_atom": 67}]}, {"point": "intermediate 1", "what": "an adduct", "molecules": "Si₂H₄NF₄⁻ + NH₄⁺ + 3 H₂O", "free_energy_at_25_C_kJ_per_mol": {"ωB97M-V": -22.1, "PBE0-D3(BJ)": -18.7, "r²SCAN-D4": -24.0, "LC-ωPBE-D3(BJ)": -15.7, "CCSD(T)": -15.3, "ωB97M-V in C-PCM": -24.9}, "energy_without_thermal_terms_by_ωB97M-V_kJ_per_mol": -104.7, "centre": "Si2", "centre's_charge": 2.0, "centre's_neighbours": [{"atoms": "Si2–N5", "group": "NH(Si), which leaves", "length_ang": 1.723, "bond_order": 0.76, "charge": -1.19, "hydrogen_bonds_accepted": 1}, {"atoms": "Si2–F1", "group": "F", "length_ang": 1.725, "bond_order": 0.47, "charge": -0.61, "hydrogen_bonds_accepted": 1, "angle_from_the_leaving_atom": 90}, {"atoms": "Si2–F3", "group": "F", "length_ang": 1.638, "bond_order": 0.59, "charge": -0.6, "hydrogen_bonds_accepted": 0, "angle_from_the_leaving_atom": 123}, {"atoms": "Si2–F4", "group": "F", "length_ang": 1.712, "bond_order": 0.49, "charge": -0.62, "hydrogen_bonds_accepted": 1, "angle_from_the_leaving_atom": 92}, {"atoms": "Si2–F7", "group": "F", "length_ang": 1.634, "bond_order": 0.6, "charge": -0.6, "hydrogen_bonds_accepted": 0, "angle_from_the_leaving_atom": 123}]}, {"point": "saddle 2", "what": "Between the two ends of its descents, Si2–O10 forms.", "unstable_mode_per_cm": "88i", "that_mode_mostly_changes": ["Si2–O10"], "free_energy_at_25_C_kJ_per_mol": {"ωB97M-V": 13.3, "PBE0-D3(BJ)": 23.6, "r²SCAN-D4": 14.7, "LC-ωPBE-D3(BJ)": 24.1, "CCSD(T)": 24.8, "ωB97M-V in C-PCM": 8.6}, "energy_without_thermal_terms_by_ωB97M-V_kJ_per_mol": -69.6, "note": "By ωB97M-V, with the thermal terms, it lies under a neighbouring minimum, and so is no barrier from that side.", "centre": "Si2", "centre's_charge": 1.97, "centre's_neighbours": [{"atoms": "Si2–N5", "group": "NH(Si), which leaves", "length_ang": 1.747, "bond_order": 0.72, "charge": -1.2, "hydrogen_bonds_accepted": 0}, {"atoms": "Si2–F1", "group": "F", "length_ang": 1.692, "bond_order": 0.53, "charge": -0.59, "hydrogen_bonds_accepted": 1, "angle_from_the_leaving_atom": 158}, {"atoms": "Si2–F3", "group": "F", "length_ang": 1.715, "bond_order": 0.48, "charge": -0.61, "hydrogen_bonds_accepted": 1, "angle_from_the_leaving_atom": 90}, {"atoms": "Si2–F4", "group": "F", "length_ang": 1.68, "bond_order": 0.53, "charge": -0.64, "hydrogen_bonds_accepted": 0, "angle_from_the_leaving_atom": 92}, {"atoms": "Si2–F7", "group": "F", "length_ang": 1.653, "bond_order": 0.56, "charge": -0.62, "hydrogen_bonds_accepted": 0, "angle_from_the_leaving_atom": 106}, {"atoms": "Si2–O10", "group": "OH₂", "length_ang": 2.518, "bond_order": 0.14, "charge": -0.77, "hydrogen_bonds_accepted": 0, "angle_from_the_leaving_atom": 82}]}, {"point": "intermediate 2", "what": "an adduct", "molecules": "Si₂H₆NOF₄⁻ + NH₄⁺ + 2 H₂O", "free_energy_at_25_C_kJ_per_mol": {"ωB97M-V": 14.0, "PBE0-D3(BJ)": 21.1, "r²SCAN-D4": 10.7, "LC-ωPBE-D3(BJ)": 20.3, "CCSD(T)": 27.0, "ωB97M-V in C-PCM": 9.0}, "energy_without_thermal_terms_by_ωB97M-V_kJ_per_mol": -76.2, "centre": "Si2", "centre's_charge": 1.95, "centre's_neighbours": [{"atoms": "Si2–N5", "group": "NH(Si), which leaves", "length_ang": 1.819, "bond_order": 0.6, "charge": -1.17, "hydrogen_bonds_accepted": 1}, {"atoms": "Si2–F1", "group": "F", "length_ang": 1.687, "bond_order": 0.53, "charge": -0.64, "hydrogen_bonds_accepted": 0, "angle_from_the_leaving_atom": 95}, {"atoms": "Si2–F3", "group": "F", "length_ang": 1.703, "bond_order": 0.49, "charge": -0.64, "hydrogen_bonds_accepted": 0, "angle_from_the_leaving_atom": 91}, {"atoms": "Si2–F4", "group": "F", "length_ang": 1.7, "bond_order": 0.52, "charge": -0.65, "hydrogen_bonds_accepted": 0, "angle_from_the_leaving_atom": 174}, {"atoms": "Si2–F7", "group": "F", "length_ang": 1.715, "bond_order": 0.48, "charge": -0.62, "hydrogen_bonds_accepted": 1, "angle_from_the_leaving_atom": 90}, {"atoms": "Si2–O10", "group": "OH₂", "length_ang": 1.968, "bond_order": 0.35, "charge": -0.7, "hydrogen_bonds_accepted": 0, "angle_from_the_leaving_atom": 89}]}, {"point": "saddle 3", "what": "Between the two ends of its descents, H12 moves from N8 to N5.", "unstable_mode_per_cm": "1088i", "that_mode_mostly_changes": ["N5–H12", "N8–H12"], "free_energy_at_25_C_kJ_per_mol": {"ωB97M-V": 15.2, "PBE0-D3(BJ)": 17.2, "r²SCAN-D4": 3.9, "LC-ωPBE-D3(BJ)": 18.3, "CCSD(T)": 28.0, "ωB97M-V in C-PCM": 10.6}, "energy_without_thermal_terms_by_ωB97M-V_kJ_per_mol": -65.1, "centre": "Si2", "centre's_charge": 1.96, "centre's_neighbours": [{"atoms": "Si2–N5", "group": "NH(Si), which leaves", "length_ang": 1.865, "bond_order": 0.54, "charge": -1.07, "hydrogen_bonds_accepted": 1}, {"atoms": "Si2–F1", "group": "F", "length_ang": 1.69, "bond_order": 0.53, "charge": -0.64, "hydrogen_bonds_accepted": 0, "angle_from_the_leaving_atom": 174}, {"atoms": "Si2–F3", "group": "F", "length_ang": 1.694, "bond_order": 0.5, "charge": -0.63, "hydrogen_bonds_accepted": 0, "angle_from_the_leaving_atom": 92}, {"atoms": "Si2–F4", "group": "F", "length_ang": 1.709, "bond_order": 0.49, "charge": -0.62, "hydrogen_bonds_accepted": 1, "angle_from_the_leaving_atom": 88}, {"atoms": "Si2–F7", "group": "F", "length_ang": 1.68, "bond_order": 0.53, "charge": -0.64, "hydrogen_bonds_accepted": 0, "angle_from_the_leaving_atom": 93}, {"atoms": "Si2–O10", "group": "OH₂", "length_ang": 1.923, "bond_order": 0.37, "charge": -0.7, "hydrogen_bonds_accepted": 0, "angle_from_the_leaving_atom": 87}], "other_changing_bonds": [{"atoms": "N5–H12", "length_ang": 1.333, "bond_order": 0.4}, {"atoms": "N8–H12", "length_ang": 1.28, "bond_order": 0.46}]}, {"point": "intermediate 3", "what": "an adduct", "molecules": "Si₂H₇NOF₄ + NH₃ + 2 H₂O", "free_energy_at_25_C_kJ_per_mol": {"ωB97M-V": -18.1, "PBE0-D3(BJ)": -10.5, "r²SCAN-D4": -21.1, "LC-ωPBE-D3(BJ)": -13.0, "CCSD(T)": -8.0, "ωB97M-V in C-PCM": -24.2}, "energy_without_thermal_terms_by_ωB97M-V_kJ_per_mol": -99.7, "centre": "Si2", "centre's_charge": 1.98, "centre's_neighbours": [{"atoms": "Si2–N5", "group": "NH₂(Si), which leaves", "length_ang": 1.97, "bond_order": 0.42, "charge": -0.94, "hydrogen_bonds_accepted": 0}, {"atoms": "Si2–F1", "group": "F", "length_ang": 1.68, "bond_order": 0.53, "charge": -0.64, "hydrogen_bonds_accepted": 0, "angle_from_the_leaving_atom": 89}, {"atoms": "Si2–F3", "group": "F", "length_ang": 1.681, "bond_order": 0.54, "charge": -0.62, "hydrogen_bonds_accepted": 0, "angle_from_the_leaving_atom": 178}, {"atoms": "Si2–F4", "group": "F", "length_ang": 1.689, "bond_order": 0.5, "charge": -0.63, "hydrogen_bonds_accepted": 0, "angle_from_the_leaving_atom": 88}, {"atoms": "Si2–F7", "group": "F", "length_ang": 1.68, "bond_order": 0.52, "charge": -0.64, "hydrogen_bonds_accepted": 0, "angle_from_the_leaving_atom": 87}, {"atoms": "Si2–O11", "group": "OH₂", "length_ang": 1.837, "bond_order": 0.44, "charge": -0.73, "hydrogen_bonds_accepted": 0, "angle_from_the_leaving_atom": 86}]}, {"point": "saddle 4", "what": "Between the two ends of its descents, H18 moves from O9 to N8 and H21 moves from O11 to O9.", "unstable_mode_per_cm": "988i", "that_mode_mostly_changes": ["O11–H21", "O9–H21", "N8–H18", "O9–H18"], "free_energy_at_25_C_kJ_per_mol": {"ωB97M-V": -18.6, "PBE0-D3(BJ)": -16.9, "r²SCAN-D4": -32.3, "LC-ωPBE-D3(BJ)": -18.3, "CCSD(T)": -3.5, "ωB97M-V in C-PCM": -24.3}, "energy_without_thermal_terms_by_ωB97M-V_kJ_per_mol": -86.4, "note": "By ωB97M-V, with the thermal terms, it lies under a neighbouring minimum, and so is no barrier from that side.", "centre": "Si2", "centre's_charge": 1.97, "centre's_neighbours": [{"atoms": "Si2–N5", "group": "NH₂(Si), which leaves", "length_ang": 1.983, "bond_order": 0.41, "charge": -0.94, "hydrogen_bonds_accepted": 0}, {"atoms": "Si2–F1", "group": "F", "length_ang": 1.693, "bond_order": 0.52, "charge": -0.65, "hydrogen_bonds_accepted": 0, "angle_from_the_leaving_atom": 87}, {"atoms": "Si2–F3", "group": "F", "length_ang": 1.691, "bond_order": 0.53, "charge": -0.63, "hydrogen_bonds_accepted": 1, "angle_from_the_leaving_atom": 179}, {"atoms": "Si2–F4", "group": "F", "length_ang": 1.698, "bond_order": 0.49, "charge": -0.63, "hydrogen_bonds_accepted": 0, "angle_from_the_leaving_atom": 88}, {"atoms": "Si2–F7", "group": "F", "length_ang": 1.688, "bond_order": 0.51, "charge": -0.65, "hydrogen_bonds_accepted": 0, "angle_from_the_leaving_atom": 87}, {"atoms": "Si2–O11", "group": "OH₂", "length_ang": 1.783, "bond_order": 0.5, "charge": -0.8, "hydrogen_bonds_accepted": 0, "angle_from_the_leaving_atom": 88}], "other_changing_bonds": [{"atoms": "N8–H18", "length_ang": 1.385, "bond_order": 0.36}, {"atoms": "O9–H18", "length_ang": 1.141, "bond_order": 0.5}, {"atoms": "O9–H21", "length_ang": 1.214, "bond_order": 0.42}, {"atoms": "O11–H21", "length_ang": 1.202, "bond_order": 0.42}]}, {"point": "intermediate 4", "what": "an adduct", "molecules": "Si₂H₆NOF₄⁻ + NH₄⁺ + 2 H₂O", "free_energy_at_25_C_kJ_per_mol": {"ωB97M-V": -45.8, "PBE0-D3(BJ)": -36.6, "r²SCAN-D4": -46.4, "LC-ωPBE-D3(BJ)": -40.9, "CCSD(T)": -33.6, "ωB97M-V in C-PCM": -49.7}, "energy_without_thermal_terms_by_ωB97M-V_kJ_per_mol": -136.7, "centre": "Si2", "centre's_charge": 1.96, "centre's_neighbours": [{"atoms": "Si2–N5", "group": "NH₂(Si), which leaves", "length_ang": 1.994, "bond_order": 0.4, "charge": -0.94, "hydrogen_bonds_accepted": 0}, {"atoms": "Si2–F1", "group": "F", "length_ang": 1.717, "bond_order": 0.47, "charge": -0.62, "hydrogen_bonds_accepted": 1, "angle_from_the_leaving_atom": 88}, {"atoms": "Si2–F3", "group": "F", "length_ang": 1.71, "bond_order": 0.5, "charge": -0.63, "hydrogen_bonds_accepted": 0, "angle_from_the_leaving_atom": 86}, {"atoms": "Si2–F4", "group": "F", "length_ang": 1.69, "bond_order": 0.53, "charge": -0.64, "hydrogen_bonds_accepted": 0, "angle_from_the_leaving_atom": 177}, {"atoms": "Si2–F7", "group": "F", "length_ang": 1.7, "bond_order": 0.5, "charge": -0.65, "hydrogen_bonds_accepted": 0, "angle_from_the_leaving_atom": 87}, {"atoms": "Si2–O11", "group": "OH", "length_ang": 1.744, "bond_order": 0.57, "charge": -0.91, "hydrogen_bonds_accepted": 1, "angle_from_the_leaving_atom": 89}]}, {"point": "saddle 5", "what": "Between the two ends of its descents, Si2–N5 breaks.", "unstable_mode_per_cm": "62i", "that_mode_mostly_changes": ["Si2–N5"], "free_energy_at_25_C_kJ_per_mol": {"ωB97M-V": -24.6, "PBE0-D3(BJ)": -17.0, "r²SCAN-D4": -26.9, "LC-ωPBE-D3(BJ)": -17.1, "CCSD(T)": -15.9, "ωB97M-V in C-PCM": -29.7}, "energy_without_thermal_terms_by_ωB97M-V_kJ_per_mol": -104.2, "centre": "Si2", "centre's_charge": 2.04, "centre's_neighbours": [{"atoms": "Si2–N5", "group": "NH₂(Si), which leaves", "length_ang": 3.158, "bond_order": 0.04, "charge": -1.02, "hydrogen_bonds_accepted": 0}, {"atoms": "Si2–F1", "group": "F", "length_ang": 1.645, "bond_order": 0.58, "charge": -0.61, "hydrogen_bonds_accepted": 0, "angle_from_the_leaving_atom": 67}, {"atoms": "Si2–F3", "group": "F", "length_ang": 1.685, "bond_order": 0.53, "charge": -0.64, "hydrogen_bonds_accepted": 0, "angle_from_the_leaving_atom": 86}, {"atoms": "Si2–F4", "group": "F", "length_ang": 1.633, "bond_order": 0.59, "charge": -0.61, "hydrogen_bonds_accepted": 0, "angle_from_the_leaving_atom": 173}, {"atoms": "Si2–F7", "group": "F", "length_ang": 1.703, "bond_order": 0.5, "charge": -0.61, "hydrogen_bonds_accepted": 1, "angle_from_the_leaving_atom": 86}, {"atoms": "Si2–O11", "group": "OH", "length_ang": 1.678, "bond_order": 0.68, "charge": -0.88, "hydrogen_bonds_accepted": 1, "angle_from_the_leaving_atom": 76}]}, {"point": "the products' complex", "molecules": "SiHOF₄⁻ + SiH₅N + NH₄⁺ + 2 H₂O", "free_energy_at_25_C_kJ_per_mol": {"ωB97M-V": -42.0, "PBE0-D3(BJ)": -39.6, "r²SCAN-D4": -47.4, "LC-ωPBE-D3(BJ)": -36.6, "CCSD(T)": -35.3, "ωB97M-V in C-PCM": -47.9}, "energy_without_thermal_terms_by_ωB97M-V_kJ_per_mol": -119.7, "centre": "Si2", "centre's_charge": 2.04, "centre's_neighbours": [{"atoms": "Si2–N5", "group": "NH₂(Si), which leaves", "length_ang": 3.814, "bond_order": 0, "charge": -1.0, "hydrogen_bonds_accepted": 1}, {"atoms": "Si2–F1", "group": "F", "length_ang": 1.638, "bond_order": 0.59, "charge": -0.6, "hydrogen_bonds_accepted": 0}, {"atoms": "Si2–F3", "group": "F", "length_ang": 1.692, "bond_order": 0.52, "charge": -0.65, "hydrogen_bonds_accepted": 0}, {"atoms": "Si2–F4", "group": "F", "length_ang": 1.715, "bond_order": 0.49, "charge": -0.62, "hydrogen_bonds_accepted": 1}, {"atoms": "Si2–F7", "group": "F", "length_ang": 1.641, "bond_order": 0.59, "charge": -0.6, "hydrogen_bonds_accepted": 0}, {"atoms": "Si2–O11", "group": "OH", "length_ang": 1.65, "bond_order": 0.73, "charge": -0.91, "hydrogen_bonds_accepted": 1}]}], "barrier": {"at_25_C_kJ_per_mol": {"ωB97M-V": 37.3, "PBE0-D3(BJ)": 42.2, "r²SCAN-D4": 38.6, "LC-ωPBE-D3(BJ)": 39.8, "CCSD(T)": 43.3, "ωB97M-V in C-PCM": 35.6}, "range_over_the_methods_kJ_per_mol": 7.7, "that_range_as_percent_of_ωB97M-V's_barrier": 21, "by_ωB97M-V_it_runs": "from intermediate 1 to saddle 3", "its_parts_by_ωB97M-V_kJ_per_mol": {"energy_in_a_vacuum": 70.1, "the_continuum": -30.5, "zero_point_energy": -8.9, "thermal_enthalpy": -4.9, "minus_T_times_entropy": 11.4}, "the_same_rise_by_the_structures'_B3LYP-D4_kJ_per_mol": 38.7}, "rates": [{"celsius": 25, "barrier_by_ωB97M-V_kJ_per_mol": 37.3, "log10_of_the_rate_per_second_with_1_mol_per_L_of_etchant_with_its_parts_together": {"ωB97M-V": 6.3, "PBE0-D3(BJ)": 5.4, "r²SCAN-D4": 6.0, "LC-ωPBE-D3(BJ)": 5.8, "CCSD(T)": 5.2, "ωB97M-V in C-PCM": 6.6}}, {"celsius": 80, "barrier_by_ωB97M-V_kJ_per_mol": 40.9, "log10_of_the_rate_per_second_with_1_mol_per_L_of_etchant_with_its_parts_together": {"ωB97M-V": 6.8, "PBE0-D3(BJ)": 6.5, "r²SCAN-D4": 7.1, "LC-ωPBE-D3(BJ)": 6.2, "CCSD(T)": 6.2, "ωB97M-V in C-PCM": 6.9}}], "net_reaction": {"about": "That bond's reaction with the neutral reagent, between separate molecules in the continuum with no explicit water, each at 1 mol/L but for water, which is pure. Against eight measured equilibria, ωB97M-V's net reactions are 28 kJ/mol (109%) too favourable for the four in which HF replaces a borate's OH, and 6 (47%) off on average for the rest. Against the NBS tables (Wagman et al., J. Phys. Chem. Ref. Data 11, Suppl. 2, 1982), ωB97M-V in SMD hydrates a lone HF 14 kJ/mol (43%) too weakly, and a water 4 kJ/mol (16%) too strongly, which by itself makes the side with HF too high.", "smiles": "F + F[Si](F)(F)N[SiH3] >> F[Si](F)(F)F + N[SiH3]", "free_energy_at_25_C_kJ_per_mol": {"ωB97M-V": -42.2, "PBE0-D3(BJ)": -39.2, "r²SCAN-D4": -49.1, "LC-ωPBE-D3(BJ)": -36.0, "CCSD(T)": -45.0, "ωB97M-V in C-PCM": -45.2}, "energy_without_thermal_terms_by_ωB97M-V_kJ_per_mol": -36.1}, "other_saddles_or_held_points": {"about": "These are the structures' own B3LYP-D4 energies, with no thermal terms, above the reactants' complex. None is on the paths above.", "list": [{"between": ["an adduct", "an adduct"], "is_a_saddle": true, "energy_kJ_per_mol": -19.2, "changing_bonds_ang": ["Si–O 2.73"]}, {"between": ["intermediate 4", "an adduct"], "is_a_saddle": true, "energy_kJ_per_mol": -17.8, "changing_bonds_ang": ["Si–F 2.72"]}, {"between": ["an adduct", "an adduct"], "is_a_saddle": true, "energy_kJ_per_mol": -17.7, "changing_bonds_ang": ["Si–O 2.81"]}, {"between": ["an adduct", "an adduct"], "is_a_saddle": true, "energy_kJ_per_mol": -17.4, "changing_bonds_ang": ["N–H 1.26", "F–H 1.44", "O–H 1.27", "O–H 1.03"]}, {"between": ["an adduct", "an adduct"], "is_a_saddle": true, "energy_kJ_per_mol": -7.0, "changing_bonds_ang": ["N–H 1.58", "O–H 1.05", "O–H 1.24", "O–H 1.18"]}, {"between": ["the reactants' complex", "an adduct"], "is_a_saddle": true, "energy_kJ_per_mol": 6.0, "changing_bonds_ang": ["Si–O 2.93"]}, {"between": ["the reactants' complex", "an adduct"], "is_a_saddle": true, "energy_kJ_per_mol": 6.6, "changing_bonds_ang": ["Si–O 2.69"]}, {"between": ["intermediate 4", "intermediate 2"], "is_a_saddle": true, "energy_kJ_per_mol": 11.3, "changing_bonds_ang": ["N–H 1.58", "O–H 1.26", "O–H 1.16", "O–H 1.06"]}, {"between": ["an adduct", "an adduct"], "is_a_saddle": true, "energy_kJ_per_mol": 20.8, "changing_bonds_ang": ["F–H 3.13", "O–H 1.52", "O–H 1.03"]}]}, "starts_in_the_search": 9577, "series": ["Si–NHSiH₃, with NH₂ or F on the centre, in which what changes is the number of F groups on the centre", "Si–NHSiH₃, with OH or F on the centre, in which what changes is the number of F groups on the centre", "SiF–NHSiH₃, with F or NHSiH₃ on the centre, in which what changes is the number of NHSiH₃ groups on the centre", "SiF₃ bound to N, in which what changes is the group that leaves", "SiF₃ bound to SiH₃ through a bridge, in which what changes is the bridge", "SiF₃–NHSiH₃ with each etchant"], "structures_ang": {"the separate cluster": ["F -2.493 -0.786 0.443", "Si -0.960 -1.150 0.191", "F -0.866 -1.523 -1.352", "F -0.737 -2.488 1.025", "N 0.131 0.044 0.590", "Si 0.981 1.204 -0.412", "H 0.312 0.137 1.595", "H 0.671 2.580 0.040", "H 0.517 0.998 -1.800", "H 2.444 0.985 -0.320"], "the reactants' complex": ["F 0.827 -0.262 -2.718", "Si -0.648 -0.367 -2.114", "F -0.705 -1.839 -1.501", "F -1.605 -0.353 -3.387", "N -1.062 0.800 -1.010", "Si -1.978 2.273 -1.176", "F 0.062 0.319 1.455", "N 0.081 -2.326 1.470", "O -1.002 2.485 2.504", "O 2.330 -2.391 -0.264", "O 2.412 0.290 0.282", "H -0.769 -2.733 1.068", "H -3.185 2.239 -0.316", "H -1.152 3.440 -0.783", "H -2.379 2.398 -2.596", "H 0.900 -2.532 0.854", "H -0.666 0.636 -0.057", "H -0.012 -1.273 1.536", "H 0.235 -2.727 2.401", "H -0.579 1.676 2.119", "H -0.584 3.226 2.041", "H 3.141 -2.801 0.074", "H 2.455 -1.417 -0.129", "H 2.348 0.866 -0.494", "H 1.533 0.371 0.740"], "saddle 1": ["F 0.821 1.696 -1.440", "Si -0.435 0.724 -1.585", "F 0.192 -0.741 -1.652", "F -0.995 1.002 -3.055", "N -1.653 0.927 -0.470", "Si -3.312 1.444 -0.590", "F 0.443 0.213 1.209", "N 0.129 -2.386 0.903", "O 0.327 2.731 1.987", "O 2.715 -2.683 -0.242", "O 2.946 -0.055 0.495", "H -0.661 -2.594 0.284", "H -3.538 2.633 0.268", "H -3.582 1.781 -2.005", "H -4.228 0.365 -0.146", "H 1.024 -2.663 0.439", "H -1.302 0.714 0.474", "H 0.178 -1.345 1.093", "H 0.014 -2.907 1.778", "H -0.180 3.170 1.289", "H 0.373 1.784 1.698", "H 2.725 -2.765 -1.208", "H 2.884 -1.723 -0.062", "H 3.116 0.570 -0.226", "H 2.001 0.108 0.762"], "intermediate 1": ["F -0.043 2.152 0.860", "Si 1.271 1.320 0.115", "F 0.413 1.281 -1.279", "F 2.567 0.536 -0.682", "N 1.174 0.083 1.311", "Si 0.251 0.125 2.787", "F 2.192 2.659 0.284", "N -2.050 -0.435 -1.704", "O 2.064 -1.717 -2.196", "O -0.102 -2.033 -0.483", "O -2.638 1.624 0.134", "H 1.949 -0.581 1.307", "H -1.206 0.060 2.523", "H 0.645 -1.078 3.563", "H 0.521 1.326 3.618", "H -2.316 0.315 -1.022", "H -1.657 -0.003 -2.546", "H -1.330 -1.066 -1.269", "H -2.879 -0.978 -1.965", "H 2.367 -0.919 -1.715", "H 2.786 -2.357 -2.101", "H 0.648 -2.049 -1.124", "H 0.215 -1.422 0.213", "H -1.741 1.858 0.450", "H -3.103 1.301 0.922"], "saddle 2": ["F 1.751 0.874 1.217", "Si 0.386 0.175 1.932", "F 0.439 -0.978 0.663", "F 0.282 1.536 2.911", "N -1.299 -0.205 2.190", "Si -2.242 -1.459 1.491", "F 1.222 -0.764 3.006", "N 2.613 0.863 -1.413", "O -0.120 -1.696 -1.928", "O -0.578 1.727 0.201", "O 0.006 0.961 -2.414", "H 2.387 0.843 -0.400", "H -2.472 -1.290 0.029", "H -1.656 -2.815 1.672", "H -3.573 -1.445 2.155", "H -1.773 0.370 2.884", "H 3.067 -0.017 -1.683", "H 3.246 1.644 -1.616", "H 1.718 0.974 -1.943", "H -0.369 1.310 -3.236", "H 0.063 -1.514 -0.984", "H -1.518 1.543 0.348", "H -0.998 -2.107 -1.933", "H -0.161 -0.016 -2.410", "H -0.421 1.487 -0.740"], "intermediate 2": ["F -2.066 1.994 -1.406", "Si -1.299 0.549 -0.995", "F -2.743 -0.281 -0.639", "F -1.408 0.010 -2.604", "N -1.080 0.977 0.759", "Si -2.305 0.692 1.947", "F 0.265 1.157 -1.346", "N 1.293 -0.289 1.638", "O 1.738 -1.915 -1.928", "O -0.432 -1.183 -0.641", "O 2.765 0.342 -0.778", "H 0.365 0.152 1.332", "H -1.854 1.313 3.224", "H -2.471 -0.763 2.189", "H -3.648 1.261 1.648", "H -0.668 1.908 0.855", "H 1.175 -1.300 1.756", "H 1.607 0.119 2.525", "H 2.000 -0.109 0.901", "H 1.961 0.830 -1.058", "H 1.686 -1.847 -2.894", "H 0.359 -1.459 -1.202", "H 2.309 -1.162 -1.644", "H 3.518 0.923 -0.964", "H -1.068 -1.915 -0.675"], "saddle 3": ["F -2.199 -0.983 1.506", "Si -0.547 -0.642 1.396", "F -0.670 0.384 2.739", "F -0.489 -1.511 -0.074", "N 1.235 -0.166 1.122", "Si 1.982 1.094 2.098", "F -0.137 -1.987 2.316", "N 1.580 0.312 -1.422", "O -2.361 -1.840 -2.011", "O -1.017 0.918 0.373", "O -1.465 0.718 -2.177", "H 1.408 0.110 -0.170", "H 1.257 2.368 1.903", "H 2.052 0.757 3.539", "H 3.374 1.266 1.605", "H 1.797 -1.022 1.196", "H 1.994 -0.516 -1.858", "H 2.204 1.104 -1.597", "H 0.683 0.500 -1.883", "H -1.881 -0.173 -2.295", "H -2.045 -2.472 -2.676", "H -1.686 1.479 0.796", "H -1.721 -1.903 -1.271", "H -2.092 1.361 -2.543", "H -1.255 0.842 -0.611"], "intermediate 3": ["F -2.761 0.857 0.158", "Si -1.157 0.374 0.036", "F -0.611 1.599 1.050", "F -0.916 1.326 -1.338", "N -1.740 -1.086 -1.150", "Si -1.628 -0.834 -2.936", "F -1.302 -0.711 1.310", "N 0.930 0.646 3.555", "O 1.812 -1.197 1.817", "O 2.320 1.102 -1.613", "O 0.549 -0.259 -0.213", "H -1.205 -1.923 -0.890", "H -2.558 0.245 -3.311", "H -2.051 -2.107 -3.566", "H -0.224 -0.548 -3.280", "H 1.594 1.299 3.977", "H 0.345 0.286 4.313", "H 1.557 -0.522 2.541", "H 0.322 1.183 2.930", "H 2.771 -1.115 1.703", "H 1.057 -0.646 0.589", "H 2.255 2.059 -1.467", "H 2.166 0.989 -2.565", "H 1.185 0.296 -0.756", "H -2.709 -1.313 -0.894"], "saddle 4": ["F -2.680 0.894 0.198", "Si -1.066 0.398 0.072", "F -0.542 1.644 1.089", "F -0.862 1.363 -1.310", "N -1.705 -1.061 -1.108", "Si -1.617 -0.808 -2.891", "F -1.253 -0.671 1.365", "N 0.806 0.497 3.527", "O 1.828 -0.995 1.772", "O 2.337 0.992 -1.837", "O 0.582 -0.242 -0.156", "H -1.173 -1.901 -0.853", "H -2.544 0.279 -3.254", "H -2.058 -2.073 -3.525", "H -0.217 -0.531 -3.259", "H 1.444 1.083 4.071", "H 0.215 -0.014 4.188", "H 1.427 -0.336 2.612", "H 0.200 1.109 2.970", "H 2.766 -0.778 1.654", "H 1.224 -0.622 0.787", "H 2.326 1.959 -1.750", "H 2.064 0.830 -2.754", "H 1.171 0.257 -0.774", "H -2.672 -1.273 -0.835"], "intermediate 4": ["F -1.401 0.563 0.471", "Si -1.626 -0.935 -0.336", "F -1.724 -1.713 1.183", "F -3.304 -0.737 -0.355", "N 0.343 -1.228 -0.210", "Si 0.961 -2.224 1.151", "F -1.715 -2.439 -1.125", "N 0.020 2.225 -1.728", "O 0.205 1.487 2.436", "O 1.851 1.364 0.251", "O -1.386 -0.089 -1.842", "H 0.629 -1.650 -1.100", "H 2.425 -2.361 0.945", "H 0.342 -3.561 1.103", "H 0.719 -1.516 2.421", "H 0.773 2.039 -1.030", "H 0.433 2.518 -2.619", "H -0.587 2.975 -1.381", "H -0.545 1.336 -1.854", "H 0.401 0.790 3.081", "H -0.466 1.093 1.839", "H 2.790 1.567 0.376", "H 1.420 1.477 1.132", "H -1.388 -0.665 -2.619", "H 0.829 -0.317 -0.189"], "saddle 5": ["F -0.400 0.054 2.879", "Si 0.402 1.223 2.042", "F -0.832 2.303 2.429", "F 1.473 1.873 3.089", "N -1.746 -0.284 0.285", "Si -2.346 0.635 -1.039", "F 1.486 0.017 1.521", "N 1.678 0.509 -1.598", "O 0.528 -2.055 -1.689", "O 0.847 -2.594 0.976", "O 0.564 1.911 0.521", "H -2.331 -0.425 1.106", "H -2.812 1.949 -0.525", "H -3.487 0.029 -1.787", "H -1.244 0.836 -2.011", "H 1.259 -0.452 -1.660", "H 2.689 0.430 -1.444", "H 1.035 -2.693 -2.213", "H 1.516 1.008 -2.479", "H 0.629 -2.350 -0.749", "H -0.030 2.656 0.348", "H 1.043 -1.682 1.274", "H 0.018 -2.829 1.421", "H 1.246 1.046 -0.807", "H -1.184 -1.115 0.109"], "the products' complex": ["F -0.640 -3.521 -1.110", "Si -0.443 -1.933 -0.761", "F -2.123 -1.731 -0.771", "F 1.253 -2.168 -0.857", "N -2.426 -0.078 1.917", "Si -2.183 1.570 1.390", "F -0.323 -0.890 -2.023", "N 1.458 1.608 -1.006", "O 1.592 0.413 1.527", "O 2.864 -0.476 -2.293", "O -0.285 -1.407 0.795", "H -3.232 -0.558 1.510", "H -3.367 2.452 1.576", "H -1.846 1.543 -0.053", "H -1.050 2.120 2.169", "H 1.872 2.543 -1.074", "H 0.476 1.651 -1.297", "H 1.978 0.936 -1.616", "H 1.516 1.256 -0.018", "H 2.456 -0.008 1.647", "H 0.971 -0.327 1.305", "H 2.315 -1.164 -1.861", "H 2.726 -0.603 -3.244", "H -1.103 -1.013 1.220", "H -2.455 -0.216 2.929"]}, "run_times": ["search by a learned potential (OrbMol-v2) plus a model of solvation (25 atoms): 620 s on 32 vCPUs (AMD EPYC).", "convergence of saddles, with the descents to their ends, by B3LYP-D4 in C-PCM water, in PySCF, 14 runs (25 atoms): 182 to 1,571 s each on 8 vCPUs (AMD EPYC, Intel Xeon).", "relaxation of the lowest candidates by B3LYP-D4 in C-PCM water, in PySCF, 7 runs (25 atoms): 42 to 1,104 s each on 8 vCPUs (AMD EPYC, Intel Xeon).", "vibrations by B3LYP-D4 in C-PCM water, in PySCF, 11 runs (25 atoms): 589 to 802 s each on 16 vCPUs (AMD EPYC, Intel Xeon).", "search by a learned potential (OrbMol-v2) plus a model of solvation, 4 runs (2 to 10 atoms): 11 to 213 s each on 4 vCPUs (AMD EPYC, Intel Xeon).", "relaxation of the lowest candidates by B3LYP-D4 in C-PCM water, in PySCF, 5 runs (2 to 15 atoms): 12 to 163 s each on 4 vCPUs (AMD EPYC, Intel Xeon).", "vibrations by B3LYP-D4 in C-PCM water, in PySCF, 5 runs (2 to 15 atoms): 7 to 250 s each on 4 vCPUs (AMD EPYC).", "search by a learned potential (OrbMol-v2) plus a model of solvation (15 atoms): 397 s on 16 vCPUs (AMD EPYC).", "def2-TZVPD single points in PySCF, in four functionals in SMD water, and in ωB97M-V also in C-PCM and a vacuum, 16 runs (2 to 25 atoms): 11 to 1,341 s each on 4 vCPUs (AMD EPYC, Intel Xeon)."]}